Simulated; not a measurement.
{"formula": "CuGaTe2", "space_group": "I-42d", "property": "relaxed structure and ground state", "method": {"name": "r²SCAN+D4", "program": "dft", "in_general": "The crystal is relaxed with density functional theory in a plane-wave PAW code, using r²SCAN+D4, with spin. That is r²SCAN, a meta-GGA functional, with the D4 correction for dispersion forces. DFT starts from a learned potential's guess (PET-MAD or PET-OMat) where that lies near the starting structure, and from the starting structure too where the guess goes far. A few collinear magnetic orders are tried wherever a moment survives, and the relaxation keeps the starting symmetry unless such an order lowers it. All this is at 0 K, for perfectly ordered crystals, without zero-point energy, spin–orbit coupling or a Hubbard U. D4 adds an attraction between pairs of atoms, whose strength goes by their elements, their numbers of neighbours and their estimated charges, and a term for triples. For many elements the pairs' strength can change abruptly with the number of neighbours, which put steps of up to 40 meV per atom in the energies of their measured crystals as we scaled the cells. Such steps turned up with Be, Na, Mg, K, Ca, Cr, Mn, Fe, Co, Ni, Rb, Sr, Tc, Ru, Pd, In, Sn, Cs, Ba, Eu, Re, Os, Tl and Pb, though seldom with some of them. Smaller ones, of up to about 7 meV per atom, also turned up with some of the other elements, most often Mo and W.", "caveats": ["Spin–orbit coupling, which is left out, may narrow this gap. In our tests on 257 tellurides, pooled over methods from PBE and r²SCAN to hybrids and G₀W₀, it took 0.2 eV off the gap in the median, and up to 0.6."]}, "values": {"volume_Å3_per_atom": 26.96, "density_g_per_cm3": 5.98, "formation_energy_eV_per_atom": -0.325, "band_gap_eV": 0.79, "least_direct_gap_eV": 0.79, "magnetic_order": "none"}, "structure": {"cell": {"a": 6.005, "c": 11.96}, "sites": [["Cu", "4a", 0, 0, 0], ["Ga", "4b", 0, 0, 0.5], ["Te", "8d", 0.2385, 0.25, 0.125]], "relaxed_in": "r²SCAN+D4", "starting_structure": "a calculated one from the Materials Project", "before_relaxation": {"space_group": "I-42d", "cell": {"a": 6.025, "c": 12.025}, "sites": [["Cu", "4a", 0, 0, 0], ["Ga", "4b", 0, 0, 0.5], ["Te", "8d", 0.2386, 0.25, 0.125]]}}, "measured": ["Measured at an unlisted temperature: a = 5.994 Å and c = 11.910 Å (Hahn et al., Zeitschrift für anorganische und allgemeine Chemie 271, 153, 1953; COD 1542204). The relaxed volume is 0.8% larger. Only the cell is compared, since that entry's coordinates are uncertain."], "notes_on_the_results": {"notes": ["Relaxed CuGaTe₂: space group I-42d, 8 atoms in the primitive cell, 26.96 Å³ per atom, 5.98 g/cm³", "Neighbours: Cu has 4 Te at 2.56 Å [CuTe₄ tetrahedron]. Ga has 4 Te at 2.64 Å [GaTe₄ tetrahedron]. Te has 2 Cu at 2.56 Å and 2 Ga at 2.64 Å.", "Formation energy: −0.325 eV per atom, from fcc Cu (space group Fm-3m), α-Ga (space group Cmce) and trigonal Te (space group P3_121).", "Magnetism: no moments survive from a start with parallel spins.", "Band gap (r²SCAN+D4): 0.79 eV, direct, at Γ. Spin–orbit coupling, which is left out, may narrow this gap. In our tests on 257 tellurides, pooled over methods from PBE and r²SCAN to hybrids and G₀W₀, it took 0.2 eV off the gap in the median, and up to 0.6."]}, "run_times": {"this_calculation": ["r²SCAN+D4 single point, 3 runs (8 atoms): from 11 s (6×6×6 k-mesh) to 32 s (75 k-points, spin-polarised) on 4 vCPUs (AMD EPYC), summing to 54 s.", "r²SCAN+D4 relaxation (8 atoms, 5×5×5 k-mesh, 4 steps): 42 s on 4 vCPUs (AMD EPYC).", "r²SCAN+D4 single point with band energies, 2 runs (8 atoms, 5×5×5 k-mesh): 9 s (bands at 3 k-points) and 26 s (bands at 70 k-points) on 4 vCPUs (AMD EPYC).", "Together these used 8.7 vCPU-minutes."]}}